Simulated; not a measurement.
{"formula": "Ca2MnCu3As4", "space_group": "P-4m2", "property": "orbital make-up of the electronic states", "method": {"name": "r²SCAN, with Löwdin's projections of the states", "program": "our DFT code", "known_error": "In our tests on 61 crystals, our DFT code and VASP agreed within 0.05 eV on a centre and 1 point on a share nine times in ten, but another choice of orbitals often changes a share by 10 to 60% of itself, and typically moves a centre by 0.1 eV, or by 0.3 for an early metal's d and 0.7 for a metal's p."}, "notes": ["Our DFT code projects the states on free atoms' orbitals, made orthogonal by Löwdin's method, and our own script averages over energy, so counts and shares are approximate.", "A shell's centre is the mean energy of the middle 80% of its filled states, over all its element's atoms, and its marks are the means around their 10% and 90% points. Its count includes its share of the bonds, so a formally empty shell has one too.", "Energies are from the Fermi level, and states are counted down to −12 eV, or −17 for As 4s and As 4p. A shell may have gaps between its marks, so its centre is a mean and needn't be a level. Weight in a distant band can pull a mark far out, and the centre too.", "Densities of states are of both spins, and are converged to about 5%, except beside narrow peaks and in dips. Those at the Fermi level are averaged over about 0.1 eV, so beside a steep edge they take in its tail.", "The rest of the states lies in shells that aren't named, such as most elements' outer s, or in no orbital, as between the atoms. Most metals' empty p shells aren't projected on, so their neighbours' counts and shares take in part of that weight.", "The empty d shell of Ca is projected on for the shares, and not for the counts.", "The d shell of Ca is wide enough to take in part of the neighbours' states, so its weight at the Fermi level can be too high.", "The remaining notes are on the crystal's structure and ground state.", "r²SCAN can give a metal moments that are too large, or that the real one lacks, and can choose the wrong order."], "structure": {"cell": {"a": 4.223, "c": 10.173}, "sites": [["Ca", "2g", 0, 0.5, 0.2604], ["Mn", "1a", 0, 0, 0], ["Cu", "1b", 0.5, 0.5, 0], ["Cu", "2g", 0, 0.5, 0.6266], ["As", "1c", 0.5, 0.5, 0.5], ["As", "1d", 0, 0, 0.5], ["As", "2g", 0, 0.5, 0.8606]], "relaxed_in": "r²SCAN", "starting_structure": "a calculated one from the Alexandria database"}, "values": {"filled_shells": {"Mn 3d": {"electrons_per_atom": 5.6, "centre_eV": -3.38, "lower_mark_eV": -4.9, "upper_mark_eV": -1.4}, "Cu 3d": {"electrons_per_atom": 9.7, "centre_eV": -3.49, "lower_mark_eV": -4.7, "upper_mark_eV": -2.2}, "As 4s": {"electrons_per_atom": 1.8, "centre_eV": -11.54, "lower_mark_eV": -13.1, "upper_mark_eV": -5.6}, "As 4p": {"electrons_per_atom": 4.3, "centre_eV": -3.8, "lower_mark_eV": -6.2, "upper_mark_eV": -1.1}}, "states_at_the_fermi_level_per_eV_per_atom": 0.13, "mean_states_per_eV_per_atom_in_ranges_from_the_fermi_level": {"−1.5 to 0 eV": 0.34, "−0.3 to 0 eV": 0.15, "0 to 0.3 eV": 0.1, "0 to 1.5 eV": 0.35}, "shares_at_the_fermi_level_percent": {"As 4p": 55, "Cu 3d": 16, "Ca 3d": 12, "As 4s": 6, "Mn 3d": 4, "the rest": 7}, "states_at_the_fermi_level_per_eV_per_atom_of_its_element": {"Ca 3d": 0.076, "Mn 3d": 0.057, "Cu 3d": 0.069, "As 4s": 0.02, "As 4p": 0.18}}, "ground_state": {"method": "r²SCAN", "program": "our DFT code", "energy_above_hull_meV_per_atom": 29, "magnetic_order": "antiferromagnetic"}, "notes_on_the_results": {"notes": ["Within 1.5 eV of the Fermi level the density of states, per eV and atom and averaged over about 0.1 eV, is highest (0.70) at +1.30 eV. Within 1.5 eV of the Fermi level it is lowest (0.096) at +0.20 eV."]}, "run_times": {"this_property": ["Our DFT code, r²SCAN single point with density of states, 2 runs (20 atoms, 6×6×6 k-mesh, 12×12×12 k-mesh for the density of states, spin-polarised): 4.7 to 5.0 min each on 16 vCPUs (AMD EPYC).", "Of these, the runs added for the analysis of the shells (methods run: r²SCAN) used 76 vCPU-minutes.", "Of these, the runs added for the analysis of the Fermi level (methods run: r²SCAN) used 81 vCPU-minutes.", "A calculation may also rest on runs that weren't added for it."]}}